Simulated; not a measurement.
{"formula": "MnSn2F6", "space_group": "C2/c", "property": "Mössbauer parameters", "of": {"nucleus": "119Sn"}, "method": {"name": "r²SCAN", "program": "dft", "known_error": "In our tests its isomer shifts missed 27 measured ones by 0.12 mm/s on average, and its splittings were typically a quarter off, and too large for tin(II)."}, "notes": ["Those differ slightly, which adds to the error of any difference between the runs, and can by itself fail a check.", "The parameters are for atoms at rest. Velocities are for the γ ray of 23.87 keV. They are calculated without the U, on the structure and in the magnetic order that r²SCAN+U gave. The splitting has the sign of eQVzz, for the excited level's tabulated quadrupole moment Q of −132 mb (Stone, IAEA, INDC(NDS)-0833, 2021).", "The hyperfine field rests on the calculated magnetic order, leaves out its orbital and dipolar parts, and isn't given as a value. At Sb in Pd₂MnSb it was 15% too large (Phys. Rev. C 13, OSTI 7362589).", "The isomer shift is against CaSnO₃ or SnO₂, from the density at the nucleus by a straight line that is fitted to the measured shifts of 27 sites. How well it ranks similar crystals hasn't been tested.", "Spin–orbit coupling is left out, which can move the gradients at and beside Sn. In our tests it moved some heavy elements' by next to nothing, and Bi's in Bi₂Se₃ by over half.", "The gradients are those of the magnetic state, whose order, uneven filling of the orbitals or slight distortion can give a site a gradient or an asymmetry that the structure's symmetry forbids.", "The remaining notes are on the crystal's structure and ground state.", "In our tests on five chlorides and bromides, the gap in r²SCAN with a U was up to 1.5 eV too narrow. We have tested no fluoride, whose gap may be several eV too narrow.", "r²SCAN+U can choose the wrong magnetic order, or give one to a crystal that really has none."], "caution": "The crystal's structure or ground state is in some doubt; see the notes after the results.", "structure": {"cell": {"a": 10.509, "b": 11.759, "c": 5.676, "beta": 112.1}, "sites": [["Mn", "4e", 0, 0.0775, 0.25], ["Sn", "8f", 0.1916, 0.3747, 0.2275], ["F", "8f", 0.1363, 0.0017, 0.1015], ["F", "8f", 0.1315, 0.2038, 0.4492], ["F", "8f", 0.1266, 0.4468, 0.488]], "relaxed_in": "r²SCAN+U (U = 1.7 eV on Mn)", "starting_structure": "a calculated one from the Alexandria database"}, "values": {"sites": {"Sn": {"isomer_shift_mm_per_s": 3.57, "quadrupole_splitting_mm_per_s": 2.09, "Vzz_1e21_V_per_m2": -25.1, "asymmetry": 0.17, "Vzz_axis": "at 23° to its shortest bond (to F)", "contact_hyperfine_field_T": null}}}, "ground_state": {"method": "r²SCAN+U", "program": "dft", "energy_above_hull_meV_per_atom": 44, "magnetic_order": "ferromagnetic", "kind_of_order_is_decided_in_this_method": false}, "notes_on_the_results": {"notes": ["At Sn the calculation gives a contact hyperfine field of −1.5 T, counted as positive along the crystal's net spin moment.", "By Löwdin's projections, Sn's valence shell holds 1.79 s and 1.09 p electrons, of which the p orbital along the axis of Vzz holds 0.50 electrons, and the two across it 0.29 each on average. These counts move charge from anions to cations, so they compare only between sites with like neighbours, and to about 0.03 electron. In our tests such counts followed large changes of a gradient, but not always those of about 10%. In a few test crystals an s electron was worth about +3.6 mm/s of shift, and a p electron −0.4.", "The remaining notes are on the crystal's structure and ground state.", "The magnetic order is undecided, since the lowest states are too close to rank with confidence.", "The gap depends on the order: in r²SCAN+U and on the same k-points, another state, with opposed spins and no net moment, has a gap that is 0.13 eV wider."]}, "run_times": {"this_property": ["r²SCAN single point (18 atoms, 36 k-points, spin-polarised): 25 s on 4 vCPUs (AMD EPYC).", "r²SCAN single point (18 atoms, 120 k-points, spin-polarised): 16 s on 16 vCPUs (AMD EPYC).", "r²SCAN single point with electric field gradients (18 atoms, 120 k-points, spin-polarised): 32 s on 16 vCPUs (AMD EPYC).", "r²SCAN single point (18 atoms, 120 k-points, spin-polarised): 33 s on 16 vCPUs (AMD EPYC).", "Together these used 23 vCPU-minutes."]}}